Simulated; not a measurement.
{"formula": "ScCoRuSi2", "space_group": "I-4m2", "property": "electric field gradients and quadrupole couplings", "method": {"name": "r²SCAN", "program": "dft", "known_error": "In our tests on 74 crystals, 83 quadrupole couplings of various elements lay typically 10% from the measured ones, and within 25% four times in five, though small ones can be far off."}, "notes": ["The gradients are for atoms at rest. Vzz is the tensor's principal value of largest size. A coupling is the size of eQVzz/h, for the isotope's tabulated quadrupole moment Q (Stone, IAEA, INDC(NDS)-0833, 2021).", "The remaining notes are on the crystal's structure and ground state.", "r²SCAN puts the magnetic metals Cr, Fe and Co too low in energy beside many of their compounds, so one that has been made can seem unstable, most of all where that element is among its competing phases."], "caution": "Some of these results are doubtful; see the notes after them.", "values": {"sites": {"Sc": {"Vzz_1e21_V_per_m2": -2.58, "asymmetry": 0.0, "Vzz_axis": "along c", "isotope": "45Sc", "quadrupole_coupling_size_MHz": 13.7, "highest_NQR_line_MHz": 2.94}, "Co": {"Vzz_1e21_V_per_m2": 0.88, "asymmetry": 0.0, "isotope": "59Co", "quadrupole_coupling_size_MHz": 8.94, "highest_NQR_line_MHz": 1.92}, "Ru": {"Vzz_1e21_V_per_m2": 2.9, "asymmetry": 0.0, "isotope": "101Ru", "quadrupole_coupling_size_MHz": 32.2, "highest_NQR_line_MHz": 9.66}, "Si": {"Vzz_1e21_V_per_m2": -1.69, "asymmetry": 0.2}}}, "structure": {"cell": {"a": 3.923, "c": 9.492}, "sites": [["Sc", "2a", 0, 0, 0], ["Co", "2c", 0, 0.5, 0.25], ["Ru", "2d", 0, 0.5, 0.75], ["Si", "4e", 0, 0, 0.3745]], "relaxed_in": "r²SCAN", "starting_structure": "a calculated one from the Alexandria database"}, "ground_state": {"method": "r²SCAN", "program": "dft", "energy_above_hull_meV_per_atom": 26, "magnetic_order": "none"}, "notes_on_the_results": {"notes": ["At Co, Ru and Si, a coarser mesh of k-points may change the gradient by up to a quarter, or by 0.04 × 10²¹ V/m² where it is small."]}, "run_times": {"this_property": ["r²SCAN single point with electric field gradients, 2 runs (5 atoms): 23 s (3,087 k-points) and 39 s (5,400 k-points) on 4 vCPUs (AMD EPYC)."]}}